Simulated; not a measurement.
{"formula": "GaGeAsS", "space_group": "P3m1", "property": "orbital make-up of the electronic states", "method": {"name": "r²SCAN+rVV10, with Löwdin's projections of the states", "program": "our DFT code", "known_error": "In our tests on 61 crystals, our DFT code and VASP agreed within 0.05 eV on a centre and 1 point on a share nine times in ten, but another choice of orbitals often changes a share by 10 to 60% of itself, and typically moves a centre by 0.1 eV, or by 0.3 for an early metal's d and 0.7 for a metal's p."}, "notes": ["Our DFT code projects the states on free atoms' orbitals, made orthogonal by Löwdin's method, and our own script averages over energy, so counts and shares are approximate.", "A shell's centre is the mean energy of the middle 80% of its filled states, over all its element's atoms, and its marks are the means around their 10% and 90% points. Its count includes its share of the bonds, so a formally empty shell has one too.", "Energies are from the valence-band top, and states are counted down to −17 eV. A shell may have gaps between its marks, so its centre is a mean and needn't be a level. Weight in a distant band can pull a mark far out, and the centre too.", "The shares of the highest filled and the lowest empty state are means over any states that are degenerate with them. Those within 0.3 eV can differ, since a flatter band nearby can outweigh that state.", "The rest of the states lies in shells that aren't named, such as most elements' outer s, or in no orbital, as between the atoms.", "The remaining notes are on the crystal's structure and ground state.", "The gap in r²SCAN+rVV10 is typically 20 to 30% too narrow, by our tests."], "values": {"filled_shells": {"Ga 4s": {"electrons_per_atom": 1.1, "centre_eV": -7.73, "lower_mark_eV": -13.8, "upper_mark_eV": -2.9}, "Ga 4p": {"electrons_per_atom": 1.7, "centre_eV": null, "lower_mark_eV": null, "upper_mark_eV": -2.5}, "Ge 4s": {"electrons_per_atom": 1.3, "centre_eV": -9.22, "lower_mark_eV": -13.0, "upper_mark_eV": -5.1}, "Ge 4p": {"electrons_per_atom": 2.6, "centre_eV": null, "lower_mark_eV": null, "upper_mark_eV": -1.4}, "As 4s": {"electrons_per_atom": 1.7, "centre_eV": -10.43, "lower_mark_eV": -13.1, "upper_mark_eV": -3.8}, "As 4p": {"electrons_per_atom": 3.4, "centre_eV": -3.0, "lower_mark_eV": -7.6, "upper_mark_eV": -1.1}, "S 3p": {"electrons_per_atom": 4.5, "centre_eV": -4.19, "lower_mark_eV": -7.2, "upper_mark_eV": -2.3}}, "shares_within_0.3_eV_of_the_valence_band_top_percent": {"S 3p": 36, "As 4p": 32, "Ge 4p": 13, "Ga 4s": 8, "Ga 4p": 5, "As 4s": 4, "the rest": 3}, "shares_within_0.3_eV_of_the_conduction_band_bottom_percent": {"As 4p": 23, "Ga 4s": 16, "Ge 4s": 15, "Ga 4p": 13, "S 3p": 12, "Ge 4p": 6, "As 4s": 2, "the rest": 12}, "shares_of_the_highest_filled_state_percent": {"S 3p": 41, "As 4p": 27, "Ge 4p": 12, "Ga 4s": 11, "As 4s": 4, "Ga 4p": 3, "the rest": 3}, "shares_of_the_lowest_empty_state_percent": {"As 4p": 24, "Ga 4s": 21, "Ge 4s": 15, "S 3p": 12, "Ga 4p": 11, "As 4s": 3, "Ge 4p": 2, "the rest": 12}}, "structure": {"cell": {"a": 3.701, "c": 7.781}, "sites": [["Ga", "1a", 0, 0, 0], ["Ge", "1a", 0, 0, 0.3117], ["As", "1b", "1/3", "2/3", 0.4587], ["S", "1c", "2/3", "1/3", 0.8719]], "relaxed_in": "r²SCAN+rVV10", "starting_structure": "a calculated one from the Alexandria database"}, "ground_state": {"method": "r²SCAN+rVV10", "program": "our DFT code", "energy_above_hull_meV_per_atom": 42, "magnetic_order": "none"}, "notes_on_the_results": {"notes": ["Part of Ga 4p lies far down, among the s bands, which pull its lower mark down to −14.1 eV, and can pull its centre too, which comes out at −6.39 eV, so neither is given as a value.", "Part of Ge 4p lies far down, among the s bands, which pull its lower mark down to −10.7 eV, and can pull its centre too, which comes out at −4.11 eV, so neither is given as a value."]}, "run_times": {"this_property": ["Our DFT code, r²SCAN+rVV10 single point with density of states (4 atoms, 256 k-points, 2,023-point k-mesh for the density of states): 26 s on 4 vCPUs (AMD EPYC)."]}}